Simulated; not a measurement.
{"formula": "LaNiIn", "space_group": "P-62m", "property": "vacancy", "of": {"defect": "La vacancy", "charge": 0}, "method": {"name": "r²SCAN supercell, relaxed in a fixed cell", "program": "dft", "known_error": "In 25 pure metals the vacancy's energy was 0.3 eV from the measured one on average and up to 1.1 eV off; no alloy or metallic compound was checked, and of magnetic compounds only two oxides, whose O vacancies were 0.3 and 0.9 eV too high."}, "notes": ["It is in a supercell of 54 atoms that repeats every 11.1 Å.", "In the compound the chemical potential of La is at most its element's, and wherever it is lower, the vacancy costs less by as much.", "The remaining notes are on the crystal's structure and ground state.", "A real form can lie above another if it is made at high pressure or temperature. DFT can also misrank two forms, as r²SCAN puts rutile above anatase, and hcp Co above bcc."], "caution": "The crystal's structure or ground state is in some doubt; see the notes after the results.", "structure": {"cell": {"a": 7.587, "c": 4.035}, "sites": [["La", "3f", 0.4177, 0, 0], ["Ni", "1a", 0, 0, 0], ["Ni", "2d", "1/3", "2/3", 0.5], ["In", "3g", 0.7595, 0, 0.5]], "relaxed_in": "r²SCAN", "starting_structure": "a calculated one from the Materials Project"}, "values": {"formation_energy_with_its_atom_put_in_its_element_eV": 3.3, "the_same_with_no_atom_moved_eV": 3.69, "element_as": "double hcp La (space group P6_3/mmc)", "change_of_net_moment_muB": 0.0}, "ground_state": {"method": "r²SCAN", "program": "dft", "energy_above_hull_meV_per_atom": 41, "magnetic_order": "none"}, "notes_on_the_results": {"notes": ["Relaxing moves the nearest atoms: 5 Ni by 0.03 to 0.16 Å outwards; 6 In by 0.12 to 0.47 Å inwards. The only distance that shortens by 0.4 Å or more, to under 3.6 Å, is In–In, from 4.04 to 3.44 Å.", "A learned potential (PET-OMat) gave DFT its first guess, and found no other low minimum by pushing the atoms around this vacancy. From the undistorted crystal, DFT reached the same energy.", "The remaining notes are on the crystal's structure and ground state.", "The crystal lies 41 meV per atom above another structure of this formula, one from OQMD in space group C2/m."]}, "run_times": {"this_property": ["The learned potential PET-OMat, relaxations of a supercell with a vacancy (53 atoms, 1 defect position): 47 s on 16 vCPUs (AMD EPYC).", "r²SCAN relaxation in a fixed cell, 3 runs (3×3×3 k-mesh): from 71 s (53 atoms, 6 steps) to 3.2 min (53 atoms, 5 steps) on 16 vCPUs, summing to 6.3 min.", "r²SCAN single point, 7 runs: from 33 s (53 atoms, 3×3×3 k-mesh) to 9.9 min (53 atoms, 175 k-points) on 16 vCPUs, summing to 25 min.", "r²SCAN single point (9 atoms, 162 k-points): 25 s on 4 vCPUs (Intel Xeon).", "Together these used 8.5 vCPU-hours.", "Its runs, timed or not, include those on the perfect crystal, but not any shared ones behind its element's energy."]}}